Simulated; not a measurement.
{"formula": "Ti2CrGe2", "space_group": "P4/mbm", "property": "plasma frequency and Fermi velocity", "method": {"name": "r²SCAN", "program": "The DFT code and BoltzTraP2 26.3.1", "known_error": "In our tests on 28 metals, its plasma frequencies missed the measured ones by 13% in the median and were mostly too high, most of all in the magnets Fe and FeSn, at 1.7 and 2.6 times the measured."}, "notes": ["BoltzTraP2 interpolated the bands from 140 irreducible k-points. The sums over the Fermi surface are at 300 K, without spin–orbit coupling. The plasma frequency is Drude's, unscreened. All electrons are taken to have one mean free path λ, which isn't calculated. Correlations that make electrons heavier are left out.", "These are the figures of the magnetic order that is given, and can change much with that order.", "The remaining notes are on the crystal's structure and ground state.", "r²SCAN puts the magnetic metals Cr, Fe and Co too low in energy beside many of their compounds, so one that has been made can seem unstable, most of all where that element is among its competing phases.", "r²SCAN can give a metal moments that are too large, or that the real one lacks, and can choose the wrong order."], "values": {"plasma_frequency_eV": 2.83, "rms_fermi_velocity_1e5_m_per_s": 2.65, "resistivity_times_mean_free_path_1e-16_ohm_m2": 17.2, "lowest_plasma_frequency_eV": 2.52, "highest_plasma_frequency_eV": 3.36, "resistivity_times_mean_free_path_along_best_axis_1e-16_ohm_m2": 13.6, "resistivity_times_mean_free_path_along_worst_axis_1e-16_ohm_m2": 19.8, "spin_polarisation_of_current_percent": 16}, "structure": {"cell": {"a": 6.513, "c": 3.662}, "sites": [["Ti", "4g", 0.1675, 0.6675, 0], ["Cr", "2b", 0, 0, 0.5], ["Ge", "4h", 0.3634, 0.8634, 0.5]], "relaxed_in": "r²SCAN", "starting_structure": "a calculated one from the Alexandria database"}, "ground_state": {"method": "r²SCAN", "program": "dft", "energy_above_hull_meV_per_atom": 58, "magnetic_order": "ferrimagnetic"}, "notes_on_the_results": {"notes": ["The plasma frequency is 2.52 eV in the ab plane and 3.36 along c, with a root mean square of 2.83.", "The resistivity times λ is 19.8 × 10⁻¹⁶ Ω m² in the ab plane and 13.6 along c, with a harmonic mean of 17.2.", "The mean plasma frequency is 2.15 eV for the majority spin and 1.83 eV for the minority spin, which add in squares. In these sums the two spins have 0.39 and 0.29 states per eV and atom, with root-mean-square velocities of 2.66 and 2.64 × 10⁵ m/s. With one relaxation time, the current's spin polarisation is 16%, in favour of the majority spin."]}, "run_times": {"this_property": ["r²SCAN single point with band energies, 3 runs (10 atoms, 576 k-points, spin-polarised): from 14 s (bands at 60 k-points) to 20 s (bands at 140 k-points) on 16 vCPUs (AMD EPYC), summing to 50 s.", "BoltzTraP2, band interpolation and Boltzmann transport, 2 runs (10 atoms, 11 bands): 5 s (60 irreducible k-points) and 5 s (140 irreducible k-points) on 4 vCPUs (Intel Xeon).", "Together these used 14 vCPU-minutes."]}}